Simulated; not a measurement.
{"material": "amorphous P₂Si₂O₉ on Si", "family": "amorphous insulators on silicon, germanium and other cubic channels", "design": {"channel": "Si", "host": "P", "guest": "Si", "share": 0.5, "nitrogen": 0}, "what": "one cell of amorphous P₂Si₂O₉", "formula": "O81P18Si18", "method": "Quenched from the melt with the learned potential PET-MAD, which also gave the vibrations, and relaxed with its cell in r²SCAN (our DFT code). The gap with vibrations is from one snapshot, so its difference from the gap at rest is noisy. A gap is at Γ. It passes over one filled level for every 20 anions, and up to as many empty ones that are spread over fewer than ten atoms. The optical permittivity is from r²SCAN in VASP.", "check_against_measurements": {"summary": "This method failed its check, against internal photoemission from one group on 12 channels and photoemission from seven groups on silicon. Between channels, a change in the insulator's conduction edge over the channel's valence edge was 0.68 eV off (root mean square), where 0.5 was allowed and predicting no change gives 0.70. A change of insulator was 0.69 eV off for electrons, against 0.64, and 0.87 for holes, against 0.92. Without silica, both were about twice as far off as predicting no change. Against internal photoemission, the conduction edges of insulators other than silica lay 0.5 eV too low on silicon, on average, and 0.5 eV too high on germanium. Barriers for holes were 0.7 eV too high on average, and Al₂O₃'s and HfO₂'s on silicon 0.9 to 2.3 eV too high. Nine of the alloy channels weren't compared, SiGe among them. The channel's gap, which the barrier for electrons subtracts, is unchecked, as are the density, the permittivity and the bonds.", "properties": {}}, "caveats": ["By our own rule, a cell is partly crystallised if its cations' strongest Bragg peak is over half a perfect crystal's. Glassy ones have 0.15 to 0.4 of it, and some lie between.", "The hybrid's gaps of these glasses can miss those of real films by about 2 eV either way. Silica's is 9.9 eV against a measured 8.9 (Afanas'ev and Stesmans, 2000)."], "quench_ps": 13.8, "partly_crystallised": false, "density_g_cm3": 1.865, "optical_permittivity_zz": 1.922, "gap_ev": {"r2scan": 5.113, "hse06": 6.215, "dielectric_dependent_pbe0": 9.853, "dielectric_dependent_pbe0_with_vibrations": 9.462}, "cations": {"P": {"anions_around": 4.0, "median_bond_angstrom": 1.573}, "Si": {"anions_around": 4.0, "median_bond_angstrom": 1.618}}, "largest_force_left_ev_angstrom": 0.033, "structure_from_learned_potential": {"lattice_angstrom": [[12.809, 0.0, 0.0], [0.0, 12.809, 0.0], [0.0, 0.0, 12.809]], "sites_fractional": [["O", 0.8662, 0.0434, 0.7198], ["O", 0.4318, 0.5879, 0.5899], ["O", 0.5858, 0.8564, 0.6504], ["O", 0.5502, 0.3045, 0.4076], ["Si", 0.8214, 0.8674, 0.9722], ["Si", 0.3908, 0.0811, 0.8362], ["P", 0.7804, 0.7408, 0.325], ["Si", 0.42, 0.6772, 0.3384], ["O", 0.9497, 0.5749, 0.2343], ["O", 0.6508, 0.7175, 0.7837], ["O", 0.8833, 0.9125, 0.8699], ["Si", 0.2027, 0.0242, 0.9261], ["O", 0.5267, 0.8913, 0.266], ["O", 0.8755, 0.76, 0.0101], ["P", 0.8113, 0.259, 0.9615], ["Si", 0.6899, 0.2085, 0.1447], ["P", 0.2434, 0.7844, 0.6061], ["O", 0.2172, 0.4609, 0.7809], ["O", 0.7175, 0.718, 0.5814], ["P", 0.5806, 0.952, 0.5756], ["O", 0.1413, 0.4019, 0.3919], ["P", 0.7891, 0.6341, 0.5256], ["O", 0.0976, 0.0722, 0.9735], ["P", 0.4157, 0.362, 0.9183], ["O", 0.2013, 0.1419, 0.401], ["O", 0.4556, 0.2968, 0.0146], ["P", 0.2459, 0.4075, 0.4327], ["O", 0.7287, 0.6401, 0.9622], ["O", 0.3319, 0.4658, 0.1459], ["O", 0.4271, 0.1443, 0.7273], ["O", 0.3337, 0.6402, 0.4237], ["O", 0.8915, 0.785, 0.3603], ["O", 0.7489, 0.2889, 0.0661], ["P", 0.0469, 0.897, 0.6111], ["O", 0.3476, 0.7862, 0.9095], ["O", 0.2915, 0.3411, 0.9241], ["O", 0.3935, 0.9582, 0.8074], ["O", 0.4634, 0.0007, 0.6021], ["O", 0.6529, 0.457, 0.3331], ["Si", 0.2945, 0.048, 0.1333], ["Si", 0.6529, 0.7277, 0.9105], ["Si", 0.4747, 0.1736, 0.0379], ["O", 0.1013, 0.3784, 0.9217], ["O", 0.0966, 0.9981, 0.6046], ["O", 0.5515, 0.9083, 0.4679], ["O", 0.0658, 0.249, 0.0763], ["O", 0.2922, 0.8448, 0.5235], ["O", 0.2273, 0.5164, 0.974], ["Si", 0.401, 0.4614, 0.25], ["O", 0.661, 0.0306, 0.5867], ["Si", 0.023, 0.3529, 0.02], ["P", 0.5983, 0.3631, 0.3039], ["O", 0.3374, 0.9641, 0.2166], ["O", 0.7016, 0.8419, 0.9395], ["O", 0.2713, 0.1122, 0.8622], ["O", 0.0186, 0.444, 0.1042], ["O", 0.973, 0.8736, 0.7069], ["O", 0.0716, 0.6337, 0.0846], ["Si", 0.4248, 0.7482, 0.0009], ["P", 0.9889, 0.5651, 0.1265], ["O", 0.4642, 0.3376, 0.8192], ["Si", 0.4159, 0.8654, 0.2085], ["O", 0.3704, 0.6483, 0.0555], ["Si", 0.8587, 0.0712, 0.0924], ["O", 0.5782, 0.107, 0.3801], ["O", 0.366, 0.7649, 0.2664], ["O", 0.896, 0.6371, 0.8554], ["O", 0.7054, 0.8309, 0.3654], ["Si", 0.307, 0.8649, 0.8226], ["O", 0.1964, 0.9211, 0.8525], ["O", 0.1826, 0.1001, 0.1607], ["O", 0.7654, 0.7167, 0.2159], ["Si", 0.3363, 0.5305, 0.0369], ["P", 0.8725, 0.9353, 0.7507], ["O", 0.3838, 0.1361, 0.1164], ["O", 0.7822, 0.5294, 0.5652], ["P", 0.3322, 0.5944, 0.537], ["O", 0.2442, 0.6611, 0.5931], ["O", 0.8553, 0.1456, 0.9881], ["O", 0.9098, 0.331, 0.9658], ["O", 0.7716, 0.1169, 0.1727], ["O", 0.4493, 0.5739, 0.273], ["Si", 0.6873, 0.7839, 0.6854], ["P", 0.206, 0.4291, 0.8888], ["O", 0.9755, 0.0758, 0.1397], ["P", 0.2883, 0.1869, 0.4552], ["P", 0.9707, 0.7548, 0.4512], ["P", 0.4306, 0.1151, 0.6135], ["O", 0.2935, 0.7985, 0.7165], ["O", 0.5863, 0.1596, 0.0928], ["O", 0.6591, 0.2738, 0.2495], ["O", 0.3369, 0.4191, 0.3514], ["P", 0.5158, 0.1895, 0.4247], ["O", 0.8855, 0.5688, 0.0466], ["O", 0.2776, 0.9881, 0.0226], ["Si", 0.579, 0.8378, 0.3669], ["O", 0.7827, 0.8609, 0.7124], ["O", 0.1225, 0.7993, 0.6267], ["O", 0.5268, 0.7245, 0.386], ["O", 0.5042, 0.1896, 0.5523], ["O", 0.4394, 0.8383, 0.0877], ["P", 0.8538, 0.6476, 0.9606], ["O", 0.396, 0.1817, 0.3909], ["O", 0.0706, 0.7124, 0.4212], ["O", 0.829, 0.9536, 0.0621], ["O", 0.426, 0.4765, 0.9613], ["O", 0.2703, 0.4874, 0.5226], ["O", 0.321, 0.127, 0.5631], ["O", 0.7481, 0.2645, 0.8681], ["Si", 0.0801, 0.1257, 0.0897], ["O", 0.2841, 0.3026, 0.4949], ["O", 0.9031, 0.6857, 0.5297], ["O", 0.7595, 0.6481, 0.4052], ["O", 0.9777, 0.8642, 0.5125], ["O", 0.4963, 0.3765, 0.2357], ["O", 0.5364, 0.7161, 0.9538], ["O", 0.4702, 0.1105, 0.9278]]}, "structure_after_r2scan": {"lattice_angstrom": [[12.387, 0.448, -0.322], [0.448, 13.087, 0.019], [-0.322, 0.019, 12.984]], "sites_fractional": [["O", 0.8497, 0.0303, 0.7269], ["O", 0.4322, 0.5355, 0.5475], ["O", 0.5872, 0.846, 0.6422], ["O", 0.5609, 0.3013, 0.4211], ["Si", 0.8226, 0.8784, 0.9705], ["Si", 0.4163, 0.078, 0.8347], ["P", 0.7789, 0.7158, 0.3374], ["Si", 0.4107, 0.6745, 0.3323], ["O", 0.9434, 0.5539, 0.2787], ["O", 0.6625, 0.7131, 0.7833], ["O", 0.8943, 0.8984, 0.8708], ["Si", 0.2157, 0.0346, 0.901], ["O", 0.5256, 0.8745, 0.2623], ["O", 0.8827, 0.7837, 0.0363], ["P", 0.778, 0.2926, 0.9694], ["Si", 0.6907, 0.2281, 0.1546], ["P", 0.2624, 0.7846, 0.6004], ["O", 0.1503, 0.492, 0.7854], ["O", 0.7302, 0.7032, 0.5879], ["P", 0.5814, 0.9381, 0.5647], ["O", 0.1156, 0.3946, 0.3844], ["P", 0.8019, 0.6143, 0.5362], ["O", 0.1053, 0.0892, 0.9397], ["P", 0.3723, 0.3525, 0.9086], ["O", 0.204, 0.1597, 0.4162], ["O", 0.4076, 0.2831, 0.0051], ["P", 0.2234, 0.4175, 0.418], ["O", 0.7664, 0.6513, 0.9611], ["O", 0.3345, 0.4694, 0.1316], ["O", 0.4656, 0.1324, 0.7317], ["O", 0.3218, 0.6503, 0.415], ["O", 0.8953, 0.7542, 0.3692], ["O", 0.7385, 0.3146, 0.083], ["P", 0.0465, 0.8865, 0.6092], ["O", 0.3616, 0.7864, 0.8977], ["O", 0.2439, 0.3619, 0.9173], ["O", 0.4214, 0.956, 0.8099], ["O", 0.4676, 0.0043, 0.5921], ["O", 0.6435, 0.457, 0.3501], ["Si", 0.2992, 0.044, 0.1155], ["Si", 0.6715, 0.7278, 0.9081], ["Si", 0.4708, 0.1742, 0.0373], ["O", 0.0606, 0.4321, 0.946], ["O", 0.08, 0.9868, 0.5856], ["O", 0.5377, 0.8977, 0.4611], ["O", 0.0583, 0.2575, 0.0473], ["O", 0.2941, 0.8396, 0.5112], ["O", 0.214, 0.5444, 0.9671], ["Si", 0.3879, 0.4638, 0.246], ["O", 0.6731, 0.0005, 0.57], ["Si", 0.9968, 0.3692, 0.0286], ["P", 0.5963, 0.3635, 0.3203], ["O", 0.3309, 0.9543, 0.1979], ["O", 0.7044, 0.8449, 0.9298], ["O", 0.29, 0.1155, 0.8446], ["O", 0.9819, 0.4264, 0.1354], ["O", 0.9852, 0.8723, 0.7114], ["O", 0.1053, 0.5712, 0.1598], ["Si", 0.4382, 0.7391, 0.9924], ["P", 0.9957, 0.5425, 0.1803], ["O", 0.4103, 0.3146, 0.8112], ["Si", 0.4132, 0.8536, 0.1978], ["O", 0.3864, 0.6392, 0.0366], ["Si", 0.8494, 0.0912, 0.0703], ["O", 0.5908, 0.1079, 0.3811], ["O", 0.3583, 0.7612, 0.2534], ["O", 0.9629, 0.6523, 0.9116], ["O", 0.7044, 0.8079, 0.3813], ["Si", 0.3297, 0.8711, 0.811], ["O", 0.2134, 0.9343, 0.8269], ["O", 0.1847, 0.1064, 0.1324], ["O", 0.7516, 0.6966, 0.2302], ["Si", 0.3335, 0.5323, 0.0241], ["P", 0.8751, 0.9239, 0.7535], ["O", 0.3961, 0.12, 0.1156], ["O", 0.7987, 0.5141, 0.5806], ["P", 0.3278, 0.5858, 0.5162], ["O", 0.2766, 0.6627, 0.5977], ["O", 0.8231, 0.1753, 0.9768], ["O", 0.8807, 0.3542, 0.9664], ["O", 0.7807, 0.1331, 0.1667], ["O", 0.4387, 0.5695, 0.273], ["Si", 0.6959, 0.7738, 0.6846], ["P", 0.1619, 0.4637, 0.8932], ["O", 0.9776, 0.083, 0.0968], ["P", 0.2944, 0.2073, 0.464], ["P", 0.9788, 0.7304, 0.4638], ["P", 0.4513, 0.1193, 0.617], ["O", 0.3264, 0.8095, 0.7029], ["O", 0.5827, 0.1902, 0.0987], ["O", 0.6666, 0.2794, 0.2652], ["O", 0.3062, 0.4331, 0.3333], ["P", 0.5302, 0.189, 0.4324], ["O", 0.9059, 0.6007, 0.0929], ["O", 0.2888, 0.9925, 0.002], ["Si", 0.5734, 0.8221, 0.368], ["O", 0.7929, 0.8453, 0.7132], ["O", 0.14, 0.7983, 0.6318], ["O", 0.5205, 0.7148, 0.3857], ["O", 0.5307, 0.1821, 0.5587], ["O", 0.4444, 0.8227, 0.0827], ["P", 0.8903, 0.6672, 0.9959], ["O", 0.4036, 0.1896, 0.4034], ["O", 0.0884, 0.6971, 0.4412], ["O", 0.8111, 0.9809, 0.0368], ["O", 0.4065, 0.4606, 0.9449], ["O", 0.2339, 0.5093, 0.4959], ["O", 0.3355, 0.1587, 0.5776], ["O", 0.6953, 0.3136, 0.8881], ["Si", 0.0806, 0.136, 0.0547], ["O", 0.2888, 0.3249, 0.4878], ["O", 0.9198, 0.658, 0.5378], ["O", 0.765, 0.6266, 0.4176], ["O", 0.9688, 0.8377, 0.5236], ["O", 0.4868, 0.3725, 0.2518], ["O", 0.5571, 0.7084, 0.9533], ["O", 0.4901, 0.1064, 0.9338]]}, "run_times": ["r²SCAN and HSE06 on the channel's crystal in our DFT code (8 atoms): 26 s on 16 vCPUs (Intel Xeon).", "melt, quench and vibrations of the glass with PET-MAD, 6 runs (117 atoms): 1,514 to 3,008 s each on 4 vCPUs (AMD EPYC, Intel Xeon).", "r²SCAN relaxation of the glass in our DFT code, 6 runs (117 atoms): 183 to 1,057 s each on 16 vCPUs (AMD EPYC).", "levels of the glass in our DFT code, once with HSE06 and twice with dielectric-dependent PBE0, 6 runs (117 atoms): 254 to 480 s each on 16 vCPUs (AMD EPYC).", "melt and quench of the insulator on the channel with PET-MAD, 10 runs (234 atoms): 534 to 1,705 s each on 16 vCPUs (AMD EPYC, Intel Xeon).", "r²SCAN relaxation of the stack in our DFT code, 10 runs (234 atoms): 142 to 452 s each on 16 vCPUs (AMD EPYC, Intel Xeon)."]}